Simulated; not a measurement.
{"formula": "CsKAuF6", "space_group": "Cm", "property": "orbital make-up of the electronic states", "method": {"name": "r²SCAN, with Löwdin's projections of the states", "program": "our DFT code", "known_error": "In our tests on 61 crystals, our DFT code and VASP agreed within 0.05 eV on a centre and 1 point on a share nine times in ten, but another choice of orbitals often changes a share by 10 to 60% of itself, and typically moves a centre by 0.1 eV, or by 0.3 for an early metal's d and 0.7 for a metal's p."}, "notes": ["Our DFT code projects the states on free atoms' orbitals, made orthogonal by Löwdin's method, and our own script averages over energy, so counts and shares are approximate.", "A shell's centre is the mean energy of the middle 80% of its filled states, over all its element's atoms, and its marks are the means around their 10% and 90% points. Its count includes its share of the bonds, so a formally empty shell has one too.", "What a shell has below the lowest energy that is counted, as in the 2s bands of N, O and F, is left out, so its count can be short.", "Energies are from the valence-band top, and states are counted down to −12 eV, or −17 for Cs 5p and K 3p. A shell may have gaps between its marks, so its centre is a mean and needn't be a level. Weight in a distant band can pull a mark far out, and the centre too.", "The shares of the highest filled and the lowest empty state are means over any states that are degenerate with them. Those within 0.3 eV can differ, since a flatter band nearby can outweigh that state.", "The rest of the states lies in shells that aren't named, such as most elements' outer s, or in no orbital, as between the atoms. Most metals' empty p shells aren't projected on, so their neighbours' counts and shares take in part of that weight.", "The empty d shell of Cs isn't projected on, so the other atoms' shares take in part of that weight.", "These states are calculated without spin–orbit coupling, which would split Au 5d and Cs 5p.", "The remaining notes are on the crystal's structure and ground state.", "r²SCAN can choose the wrong magnetic order, or give one to a crystal that really has none."], "caution": "The crystal's structure or ground state is in some doubt; see the notes after the results.", "values": {"filled_shells": {"Cs 5p": {"electrons_per_atom": 5.9, "centre_eV": -5.42, "lower_mark_eV": -6.3, "upper_mark_eV": -3.7}, "K 3p": {"electrons_per_atom": 6.0, "centre_eV": -11.52, "lower_mark_eV": -11.6, "upper_mark_eV": -11.5}, "Au 5d": {"electrons_per_atom": 8.3, "centre_eV": -4.83, "lower_mark_eV": -7.2, "upper_mark_eV": -1.3}, "F 2p": {"electrons_per_atom": 5.6, "centre_eV": -3.16, "lower_mark_eV": -6.0, "upper_mark_eV": -1.7}}, "shares_within_0.3_eV_of_the_valence_band_top_percent": {"F 2p": 58, "Au 5d": 38, "the rest": 4}, "shares_within_0.3_eV_of_the_conduction_band_bottom_percent": {"F 2p": 52, "Au 5d": 44, "the rest": 4}, "shares_of_the_highest_filled_state_percent": {"F 2p": 58, "Au 5d": 38, "the rest": 4}, "shares_of_the_lowest_empty_state_percent": {"F 2p": 50, "Au 5d": 45, "the rest": 5}}, "structure": {"cell": {"a": 10.894, "b": 5.964, "c": 4.864, "beta": 89.97}, "sites": [["Cs", "2a", 0, 0, 0], ["K", "2a", 0.3467, 0, 0.5536], ["Au", "2a", 0.671, 0, 0.2934], ["F", "2a", 0.4931, 0, 0.0862], ["F", "2a", 0.8414, 0, 0.5172], ["F", "4b", 0.0998, 0.2662, 0.5204], ["F", "4b", 0.2446, 0.2629, 0.0736]], "relaxed_in": "r²SCAN", "starting_structure": "a calculated one from the Alexandria database"}, "ground_state": {"method": "r²SCAN", "program": "our DFT code", "energy_above_hull_meV_per_atom": 21, "magnetic_order": "antiferromagnetic"}, "notes_on_the_results": {"notes": ["The highest energy at which Cs 5p holds most of the states is −5.36 eV, with no empty range between that and the next filled states. The highest energy at which K 3p holds most of the states is −11.46 eV, and the next band begins 3.85 eV above that.", "The remaining notes are on the crystal's structure and ground state.", "Without a U, the gap in r²SCAN of a compound with moments on an open d shell can be several times too narrow."]}, "run_times": {"this_property": ["Our DFT code, r²SCAN single point with density of states (18 atoms, 5×5×5 k-mesh, 11×11×11 k-mesh for the density of states, spin-polarised): 6.7 min on 16 vCPUs (Intel Xeon)."]}}